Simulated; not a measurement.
{"material": "amorphous SiO₂/largely crystalline HfO₂ with an oxide layer of 50% Bi and 50% Ca", "family": "dipole layers between amorphous silica and largely crystalline hafnia", "design": {"dopant": "Ca", "codopant": "Bi", "share": 50}, "added_cations_1e14_per_cm2": {"Bi": 3.63, "Ca": 3.63}, "method": "Learned potentials made this structure. NEP89 quenched the two films, and PET-MAD relaxed them, and then, with every mass set to 25 u, melted the middle of the stack at 5000 K, held it at 3200 K for 4.5 ps, cooled it to 1400 K in 9 ps and then to 100 K, and relaxed it. r²SCAN at 500 eV (PAW, Γ point, dipole correction) then relaxed it for up to 12 steps, towards 0.12 eV/Å. Atoms tagged 0 stayed where the potentials put them, and those tagged 2 moved as one body. The undoped stacks' and crystalline oxides' values were calculated beforehand in the DFT code, with the same PAW files. A threshold shift is the vacuum step of a blank, which is the same stack with a layer of HfO₂, less this stack's.", "check_against_measurements": "This method missed its check: for six elements, differences between mean shifts were 0.32 V off, where 0.25 was allowed and predicting no change gives 0.44. That supports a large change's direction, and not its size. The other quantities are unchecked. No measured shift was compared for Bi. No measured shift was compared for Ca.", "limits": "There is no silicon channel, gate metal or fixed charge, and the layer was put at the interface by hand. The potentials have no explicit long-range electrostatics. PET-MAD's energies favour large dipoles more than r²SCAN's do, so it probably exaggerates differences between layers. The slab's free faces can set its gap. The melt's height is fixed by an assumed volume for each oxide, which the added thickness mostly repeats.", "note": "This is one small glass. Its step scatters from glass to glass by 0.6 to 1.2 V, depending on the layer, so only the mean of many is a prediction. A state's shares are as the DFT code divides it among the atoms, and another division would give other shares.", "zero_of_the_shifts": "The blank only adds HfO₂ to HfO₂, which should shift nothing, yet its vacuum step lies 0.26 ± 0.05 V from that of the stack with no layer, for an unknown cause. So the zero of these shifts is unsure by about that much, and those from the blank were mostly more negative than the measured ones.", "threshold_shift_of_all_cells_V": {"mean": -0.897, "standard_error": 0.081, "cells": 127, "mean_from_the_stack_with_no_layer": -0.626}, "r2SCAN": {"vacuum_step_hafnia_less_silica_eV": -1.079, "slab_gap_eV": 3.21, "highest_filled_state_shares": {"O": 0.91, "Si": 0.0, "Hf": 0.01, "Ca": 0.02, "Bi": 0.05}, "lowest_empty_state_shares": {"O": 0.43, "Si": 0.01, "Hf": 0.04, "Ca": 0.03, "Bi": 0.5}, "threshold_shift_V": -0.865, "largest_force_left_eV_per_angstrom": 0.083, "dopants": {"Bi": {"effective_coordination_number": 3.68, "oxygen_bond_angstrom": 2.19, "share_of_its_oxygens_on_Si": 0.29, "share_of_its_oxygens_on_Hf": 0.64}, "Ca": {"effective_coordination_number": 4.73, "oxygen_bond_angstrom": 2.336, "share_of_its_oxygens_on_Si": 0.43, "share_of_its_oxygens_on_Hf": 0.5}}, "Si_O_Si_bridges": 45, "oxygens_on_one_Si": 6, "O_O_bonds": 0}, "structure_from_the_learned_potentials": {"cell_angstrom": [10.5, 10.5, 29.0], "elements": "O O O O O Si Si O Si Si Si Si O O O O O O Si O O O Si O Si Si O Si Si O O O O O O Si O O O O Si O O O O Si Si Si O O O Si Si Si O O O O O O O Si O O O Si O O Si Si O O Hf Hf O Hf Hf O Hf O O O O O Hf O O O O Hf O O Hf Hf Hf Hf Hf O Hf O O Hf Hf O O O O O O O O Hf O O Hf O Hf O O O O O Hf O O Hf O O O O O Hf O O O O Hf O Hf O O O Hf O Ca O O Bi Bi Ca O O Bi O Ca O Ca O O O O Bi", "tags": "111000101010110100111100010011000101110011101011010100111101110001110000212121122211121111122121111122212111222222222221211111122122211121121222111111111111111111", "positions_angstrom": [[7.42, 0.872, 9.529], [1.247, 7.82, 9.723], [9.519, 9.495, 13.43], [3.056, 2.138, 5.247], [9.836, 2.84, 7.54], [6.588, 8.017, 8.497], [8.932, 5.443, 11.924], [6.633, 6.939, 7.292], [2.749, 8.241, 9.272], [5.746, 5.693, 6.804], [8.27, 2.589, 12.544], [9.728, 3.36, 5.986], [9.09, 9.746, 10.619], [3.158, 7.003, 12.916], [7.892, 8.933, 8.342], [2.98, 0.734, 10.759], [4.562, 0.267, 6.414], [6.863, 2.815, 7.48], [6.022, 6.626, 11.339], [1.521, 2.508, 11.968], [6.845, 2.135, 11.882], [6.332, 7.346, 9.93], [1.737, 2.535, 6.081], [1.404, 1.349, 7.157], [3.181, 6.99, 6.66], [0.786, 6.258, 9.964], [0.522, 5.616, 8.489], [4.098, 9.515, 7.281], [9.726, 10.285, 12.053], [5.686, 7.72, 12.506], [2.936, 9.624, 8.433], [5.341, 8.984, 8.17], [10.031, 4.957, 6.111], [0.815, 10.443, 11.738], [1.696, 6.51, 6.259], [1.458, 1.224, 10.993], [3.872, 9.65, 12.844], [3.949, 4.154, 18.312], [3.284, 7.019, 8.295], [5.412, 4.876, 8.166], [3.96, 10.054, 11.245], [0.648, 1.622, 9.645], [8.068, 2.882, 14.108], [1.871, 3.975, 6.849], [8.94, 3.831, 11.74], [6.883, 3.196, 5.885], [3.206, 5.664, 11.973], [1.993, 3.132, 13.378], [3.531, 8.483, 6.158], [2.946, 4.42, 13.01], [0.426, 2.668, 5.125], [4.316, 8.098, 13.32], [5.512, 3.273, 8.28], [0.095, 1.511, 8.112], [9.908, 6.117, 10.793], [7.376, 5.864, 11.724], [2.034, 5.624, 10.838], [9.417, 5.893, 13.384], [6.562, 4.777, 5.756], [5.415, 0.156, 10.93], [9.234, 1.317, 12.302], [8.491, 10.211, 9.164], [9.449, 0.382, 8.015], [4.343, 6.039, 6.08], [8.344, 2.953, 5.277], [6.299, 1.457, 10.526], [5.51, 2.658, 9.765], [3.655, 8.587, 10.579], [0.892, 5.282, 6.951], [4.426, 1.811, 6.038], [4.299, 2.592, 7.461], [5.72, 2.302, 5.19], [7.38, 1.796, 23.445], [0.391, 2.794, 19.755], [2.127, 0.653, 23.864], [0.377, 8.071, 19.708], [3.879, 1.803, 23.445], [5.64, 9.453, 20.141], [9.09, 0.279, 18.455], [2.124, 5.906, 23.872], [0.376, 3.056, 21.866], [9.127, 8.346, 23.814], [5.636, 6.944, 20.042], [8.173, 8.339, 15.593], [3.825, 2.726, 19.754], [5.632, 0.652, 23.868], [1.781, 10.396, 16.284], [0.371, 6.698, 17.969], [0.259, 9.412, 18.206], [7.368, 2.76, 19.782], [9.138, 1.674, 19.976], [0.374, 5.582, 22.058], [3.874, 7.056, 23.442], [2.101, 0.176, 18.321], [9.127, 9.714, 22.336], [5.641, 5.479, 18.631], [7.371, 8.102, 19.744], [5.551, 1.66, 19.768], [9.165, 5.457, 18.524], [9.059, 4.836, 16.319], [9.124, 5.904, 23.875], [0.376, 1.799, 23.445], [5.628, 9.717, 22.339], [4.566, 8.262, 14.873], [5.626, 5.908, 23.872], [2.105, 9.452, 20.108], [7.376, 9.451, 18.221], [2.162, 4.204, 20.166], [7.379, 0.331, 22.047], [5.626, 3.095, 23.819], [9.128, 3.091, 23.828], [2.126, 9.72, 22.336], [2.124, 8.348, 23.808], [0.376, 8.308, 21.855], [7.377, 7.053, 23.444], [0.376, 0.334, 22.05], [9.126, 4.463, 22.353], [7.386, 3.054, 21.866], [5.623, 8.349, 23.814], [5.786, 0.158, 16.246], [3.878, 8.308, 21.856], [2.132, 1.63, 19.902], [2.102, 5.466, 18.459], [2.105, 6.948, 19.885], [3.659, 1.613, 17.791], [5.697, 0.197, 18.255], [7.324, 6.684, 18.156], [7.382, 8.303, 21.858], [3.876, 5.581, 22.059], [5.651, 4.177, 20.229], [3.88, 0.334, 22.052], [5.627, 4.469, 22.35], [2.129, 3.094, 23.82], [7.429, 1.516, 18.109], [9.114, 4.216, 20.212], [9.156, 6.937, 19.921], [0.375, 7.055, 23.442], [7.422, 4.167, 18.331], [3.892, 8.109, 19.699], [9.126, 0.648, 23.866], [9.102, 9.477, 20.174], [7.379, 5.58, 22.058], [2.124, 4.467, 22.348], [3.879, 3.056, 21.863], [3.765, 10.457, 15.248], [4.701, 5.641, 11.305], [2.702, 2.116, 14.426], [0.14, 5.475, 15.018], [7.374, 3.506, 16.124], [0.543, 1.737, 15.81], [0.638, 3.593, 14.215], [3.959, 6.664, 18.165], [7.744, 10.194, 14.84], [0.36, 1.493, 18.094], [10.434, 8.895, 15.988], [5.768, 5.06, 16.402], [6.262, 7.448, 16.167], [2.218, 4.744, 16.425], [3.904, 9.52, 18.195], [0.361, 4.221, 18.355], [9.244, 0.357, 16.239], [3.875, 3.522, 16.218]]}, "structure_after_r2SCAN": {"cell_angstrom": [10.5, 10.5, 29.0], "elements": "O O O O O Si Si O Si Si Si Si O O O O O O Si O O O Si O Si Si O Si Si O O O O O O Si O O O O Si O O O O Si Si Si O O O Si Si Si O O O O O O O Si O O O Si O O Si Si O O Hf Hf O Hf Hf O Hf O O O O O Hf O O O O Hf O O Hf Hf Hf Hf Hf O Hf O O Hf Hf O O O O O O O O Hf O O Hf O Hf O O O O O Hf O O Hf O O O O O Hf O O O O Hf O Hf O O O Hf O Ca O O Bi Bi Ca O O Bi O Ca O Ca O O O O Bi", "tags": "111000101010110100111100010011000101110011101011010100111101110001110000212121122211121111122121111122212111222222222221211111122122211121121222111111111111111111", "positions_angstrom": [[7.457, 0.853, 9.545], [1.237, 7.836, 9.713], [9.626, 9.594, 13.35], [3.056, 2.138, 5.247], [9.836, 2.84, 7.54], [6.588, 8.017, 8.497], [8.83, 5.477, 11.809], [6.633, 6.939, 7.292], [2.74, 8.241, 9.26], [5.746, 5.693, 6.804], [8.412, 2.561, 12.449], [9.728, 3.36, 5.986], [9.181, 9.691, 10.557], [3.019, 7.052, 12.805], [7.892, 8.933, 8.342], [3.064, 0.796, 10.649], [4.562, 0.267, 6.414], [6.863, 2.815, 7.48], [5.927, 6.616, 11.297], [1.558, 2.594, 11.78], [6.931, 2.129, 11.884], [6.318, 7.39, 9.942], [1.737, 2.535, 6.081], [1.404, 1.349, 7.157], [3.181, 6.99, 6.66], [0.702, 6.296, 9.943], [0.522, 5.616, 8.489], [4.098, 9.515, 7.281], [9.845, 10.292, 11.945], [5.589, 7.653, 12.524], [2.936, 9.624, 8.433], [5.341, 8.984, 8.17], [10.031, 4.957, 6.111], [0.943, 10.442, 11.636], [1.696, 6.51, 6.259], [1.533, 1.253, 10.901], [3.821, 9.681, 12.76], [3.732, 4.234, 17.95], [3.284, 7.019, 8.295], [5.412, 4.876, 8.166], [3.983, 10.086, 11.175], [0.669, 1.637, 9.602], [8.369, 2.701, 14.045], [1.871, 3.975, 6.849], [8.948, 3.868, 11.652], [6.883, 3.196, 5.885], [3.114, 5.695, 11.903], [1.921, 3.204, 13.218], [3.531, 8.483, 6.158], [2.964, 4.45, 12.95], [0.426, 2.668, 5.125], [4.181, 8.118, 13.243], [5.512, 3.273, 8.28], [0.095, 1.511, 8.112], [9.766, 6.194, 10.669], [7.234, 5.764, 11.653], [1.888, 5.609, 10.845], [9.281, 6.0, 13.242], [6.562, 4.777, 5.756], [5.468, 0.16, 10.959], [9.388, 1.353, 12.03], [8.516, 10.193, 9.156], [9.449, 0.382, 8.015], [4.343, 6.039, 6.08], [8.344, 2.953, 5.277], [6.348, 1.461, 10.534], [5.547, 2.652, 9.766], [3.679, 8.603, 10.538], [0.892, 5.282, 6.951], [4.426, 1.811, 6.038], [4.299, 2.592, 7.461], [5.72, 2.302, 5.19], [7.155, 1.902, 23.064], [0.172, 2.902, 19.362], [1.902, 0.758, 23.483], [0.143, 8.179, 19.34], [3.655, 1.909, 23.063], [5.389, 9.569, 19.755], [8.868, 0.371, 18.09], [1.899, 6.012, 23.491], [0.152, 3.162, 21.484], [8.902, 8.452, 23.432], [5.416, 7.061, 19.683], [7.958, 8.432, 15.278], [3.618, 2.809, 19.393], [5.407, 0.758, 23.486], [1.532, 10.492, 15.947], [0.148, 6.804, 17.608], [0.025, 9.527, 17.85], [7.158, 2.873, 19.425], [8.914, 1.782, 19.594], [0.15, 5.687, 21.676], [3.65, 7.162, 23.061], [1.856, 0.28, 17.952], [8.903, 9.82, 21.954], [5.408, 5.602, 18.289], [7.148, 8.219, 19.364], [5.371, 1.76, 19.45], [8.947, 5.568, 18.163], [8.82, 4.899, 16.015], [8.9, 6.01, 23.494], [0.152, 1.905, 23.064], [5.404, 9.823, 21.958], [4.357, 8.279, 14.799], [5.402, 6.014, 23.49], [1.885, 9.558, 19.72], [7.155, 9.61, 17.893], [1.947, 4.302, 19.79], [7.155, 0.437, 21.666], [5.402, 3.2, 23.438], [8.903, 3.197, 23.446], [1.902, 9.826, 21.954], [1.899, 8.453, 23.427], [0.151, 8.413, 21.474], [7.153, 7.159, 23.063], [0.151, 0.44, 21.668], [8.902, 4.569, 21.971], [7.162, 3.16, 21.485], [5.398, 8.454, 23.433], [5.656, 0.316, 15.883], [3.653, 8.414, 21.474], [1.906, 1.74, 19.516], [1.891, 5.586, 18.118], [1.873, 7.057, 19.53], [3.556, 1.647, 17.493], [5.436, 0.323, 17.924], [7.093, 6.79, 17.785], [7.157, 8.409, 21.476], [3.651, 5.686, 21.678], [5.433, 4.286, 19.855], [3.656, 0.44, 21.67], [5.402, 4.574, 21.968], [1.904, 3.2, 23.438], [7.203, 1.696, 17.696], [8.895, 4.321, 19.824], [8.92, 7.047, 19.546], [0.15, 7.161, 23.06], [7.192, 4.279, 17.959], [3.662, 8.22, 19.318], [8.901, 0.753, 23.484], [8.885, 9.574, 19.808], [7.154, 5.686, 21.677], [1.899, 4.573, 21.967], [3.654, 3.162, 21.481], [3.562, 10.525, 15.068], [4.579, 5.688, 11.182], [2.54, 2.133, 14.244], [0.018, 5.554, 14.866], [7.191, 3.48, 15.876], [0.201, 1.764, 15.354], [0.552, 3.72, 13.955], [3.725, 6.746, 17.837], [7.453, 10.291, 14.6], [0.14, 1.618, 17.699], [10.222, 8.974, 15.577], [5.541, 5.1, 16.058], [6.185, 7.307, 15.69], [2.097, 4.985, 16.058], [3.679, 9.602, 17.785], [0.155, 4.33, 17.958], [8.966, 0.414, 15.954], [3.721, 3.701, 15.855]]}, "run_times": ["melt and quench of 2 cells with the learned potential PET-MAD, 64 runs (162 atoms): 3,067 to 6,773 s each on 4 vCPUs (AMD EPYC, Intel Xeon).", "r²SCAN relaxation, 128 runs (162 atoms): 112 to 903 s each on 16 vCPUs (AMD EPYC, Intel Xeon).", "HSE06 single point, 4 runs (162 atoms): 463 to 796 s each on 16 vCPUs (AMD EPYC)."]}